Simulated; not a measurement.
{"property": "binding of a point defect to a dislocation", "host": "AlAs", "host_structure": "zinc-blende", "dislocation": "30° Shockley partial", "burgers_vector": "1/6⟨112⟩, 2.32 Å long", "line": "⟨110⟩", "glide_plane": "{111}", "core": "Al core", "form": "glide set, with its core atoms paired along the line", "defect": "Mn in place of Al", "series": ["Substitutes for Al, and its vacancy, at the 30° Shockley partial (Al core) in AlAs, by defect", "Mn in place of Al at the dislocations of AlAs, by dislocation"], "definition": "The defect's energy in the perfect crystal less that at its best place found at the core, each over the same cell without it, so that a positive value means attraction. The defect is defined by the atoms added and removed, and may take any shape. The main value has the Fermi level at the middle of each method's own gap, and on each side the charge that HSE06 makes stable there, among those found. The cores' own bands keep their filling.", "cell": "A periodic cell of 576 atoms, 16.1 Å long along the line, has two straight dislocations of opposite sign, joined by a ribbon of intrinsic stacking fault. Each lies 19 Å from the nearest other, and the cell was strained to cancel its mean stress, except along the line. The two cores are chemically unlike, and can carry opposite charges, which shifts each one's electrostatic potential. One dislocation takes the defect.", "method": "Plane-wave PAW DFT in our DFT code, at 0 K, with no vibrations or spin–orbit coupling. Every run has a cutoff of 330 eV (the middle of its fade, and below the program's default for many elements), with our DFT code's larger frozen core for As, and Gaussian smearing of 0.01 eV. r²SCAN relaxed the structures, at its own lattice. The values in HSE06 and a dielectric-dependent r²SCAN hybrid (12.1% exact exchange, which is 1/ε∞ in r²SCAN) are single points on those. Each supercell's energy follows our DFT code's search for lower electronic states, magnetic ones included. The reference is a perfect supercell of 576 atoms with the same length along the line. Forces are under 0.02 eV/Å, at the k-point (¼, ¼, ¼). Charged cells have Kumagai and Oba's correction, with r²SCAN's static permittivity (a mean of 10.3), and the two cells are aligned by the potential at the atoms farthest from the cores. A charge counts only where our own test finds its carriers bound to the defect, and not spread through the cell or along a core. A carrier that only a hybrid's own relaxation would trap is missed.", "search": "At the core the learned potential PET-OMat made 62 relaxations, from unlike sites and from random leaps. At each charge of the main search another learned potential relaxed 42 starts. DFT relaxed 28 structures: the lowest of those and some sites picked for their strain or bonding, and at other charges its own lowest and some with a bond opened, and some for their likeness to the crystal's best. The perfect crystal was searched likewise, with 5 in DFT.", "known_errors": "This kind of calculation missed its small check against measurements. In Si, r²SCAN binds neutral O 44% and neutral B 90% more strongly than measured, and neutral Au 53% more weakly, though measurements average over sites. A weaker check of sites, mostly against images of nitride alloys, passed with 9 of 10: in eight cases in GaN, AlN and diamond (four from one experiment) r²SCAN puts the solute on the observed side of the core, as its size alone would, and in GaN it picks the dislocation that gathers more Al, but not the one that gathers more Mg. Binding energies in other hosts, and the charge levels, are unchecked. In 15 repeats, a cell with 1.8 times the atoms changed r²SCAN's binding by 0.025 eV (3%) on average, and by up to 0.08 eV (20%) for a charged dopant in GaAs. In 5, a longer line changed it by 0.016 eV (1%) on average. In 29 random cases, two searches from different seeds, one twice as wide and neither with exchanges of atoms, gave main values within 0.05 eV in 25. For a vacancy and an interstitial in SiC they differed by 0.6 and 0.7 eV (19 and 66%). In 6 cases the energy at some charge differed by over 0.1 eV, so the other charges and the levels are less sure. On 67 bindings in 14 semiconductors, r²SCAN in VASP differed by 0.024 eV (2%) on average, and at most by 0.18 eV (43%), for Cu in InP. That leaves out five in which VASP ended in another spin state, and those in which it gave no value. In 58 tests of r²SCAN, PBEsol and RPBE on small cells, these settings gave forces within 0.5% of those at 600 eV with the default cores.", "doubts": ["A charged defect's binding here includes the electrostatic potential of a charged line, which depends on the distance to the other core, and in a real crystal on its screening."], "charge": {"at_the_core": 1, "in_the_perfect_crystal": -1}, "binding_energy_eV": {"r²SCAN": 0.46, "HSE06": 0.62, "dielectric-dependent r²SCAN hybrid": 0.58}, "agreement": "All find attraction. They span 0.16 eV, or 29% of their mean size.", "by_charge": {"+3": {"r²SCAN at the core": "3 As at 2.44–2.45 Å, 5.0 μB, but not stable while the clean core is neutral, so the core itself may hold these carriers", "r²SCAN in the perfect crystal": "not calculated"}, "+2": {"r²SCAN at the core": "3 As at 2.45–2.46 Å, 4.0 μB, but not stable while the clean core is neutral, so the core itself may hold these carriers", "r²SCAN in the perfect crystal": "4 As at 2.47 Å, 2.0 μB, and metastable, as freeing carriers to a band gains 0.13 eV"}, "+1": {"r²SCAN at the core": "3 As at 2.46–2.48 Å, 5.0 μB", "r²SCAN in the perfect crystal": "4 As at 2.47–2.48 Å, 3.0 μB", "binding_eV": {"r²SCAN": 1.84, "HSE06": 2.34}}, "0": {"r²SCAN at the core": "3 As + 1 Al at 2.43–2.76 Å, 4.0 μB", "r²SCAN in the perfect crystal": "4 As at 2.49 Å, 4.0 μB", "binding_eV": {"r²SCAN": 0.91, "HSE06": 1.02}}, "−1": {"r²SCAN at the core": "4 As at 2.53–2.57 Å, 5.0 μB", "r²SCAN in the perfect crystal": "4 As at 2.51 Å, 5.0 μB", "binding_eV": {"r²SCAN": 0.11, "HSE06": 0.14}}, "−2": {"r²SCAN at the core": "changes the other dislocation's bonds, probably by passing carriers to it", "r²SCAN in the perfect crystal": "leaves electrons in a band"}}, "charge_levels": {"about": "Transitions between the charges that count, in eV above the perfect crystal's valence edge, so with no shallow, hydrogen-like ones. HSE06 has only the charges that r²SCAN makes stable, or nearly so, in or near its gap, at the core or in the crystal. The core's are given only within the window in which the clean core stays neutral, as judged by the clean array's bands and by opening a bond to trap two carriers.", "r²SCAN": {"crystal's_gap": 1.81, "in_the_perfect_crystal": {"+1/0": 0.06, "0/−1": 0.38}, "window": [0.69, 1.4], "at_the_core": {"+1/0": 0.99, "0/−1": 1.17}, "binding_eV_with_the_Fermi_level_at_the_window's_ends": [0.89, 0.11]}, "HSE06": {"crystal's_gap": 2.09, "in_the_perfect_crystal": {"+1/0": 0.03, "0/−1": 0.34}, "window": [0.86, 1.83], "at_the_core": {"+1/−1": 1.29}, "binding_eV_with_the_Fermi_level_at_the_window's_ends": [0.99, 0.14]}}, "by_place": {"about": "r²SCAN's binding at each unlike place that it relaxed, with the charge 0 there and in the perfect crystal. It leaves out 2 where the defect didn't hold that charge or the other dislocation changed, which may be lower.", "columns": ["x from the core's middle (Å)", "y", "the clean site's volume (% over the crystal's)", "nearest atoms", "binding (eV)"], "rows": [[0.1, 0.6, 1.9, "3 As + 1 Al at 2.43–2.76 Å", 0.91], [0.1, 0.6, 0.9, "3 As + 1 Al at 2.43–2.77 Å", 0.89], [1.9, -3.0, 3.7, "4 As at 2.53–2.56 Å", 0.72], [1.8, -2.9, 4.5, "4 As at 2.53–2.56 Å", 0.72], [-1.7, -2.9, 2.2, "4 As at 2.51–2.57 Å", 0.67], [-0.8, 3.4, -4.9, "4 As at 2.46–2.55 Å", 0.44]]}, "structures_in_r²SCAN": {"about": "Of the main states. Atoms are given in Å from the guest, with z along the line, and at the core y normal to {111}. The crystal's nearest neighbours are 2.46 Å apart. A Löwdin charge depends on its basis, and suits only a comparison of the two places.", "clean_core": {"period_ang": 8.03, "in_8.03_ang_of_line": {"rings_of_3_4_5_or_7_atoms": {"5": 3}, "atoms_without_their_four_usual_neighbours": {"Al bonded to 1 Al and 3 As": 2}}, "shortest_and_longest_bonds_ang": {"Al–As": [2.41, 2.56], "Al–Al": [2.59, 2.59]}, "least_and_greatest_bond_angle_deg": [87, 128]}, "at_the_core": {"ang_from_the_core's_middle": 0.6, "side": "the extra half-plane's (compressed)", "clean_site's_Voronoi_volume_percent_over_the_crystal's": 0.9, "clean_site's_neighbours": {"Al": 1, "As": 3}, "electron's_potential_energy_at_the_clean_site_over_the_far_atoms'_eV": 0.92, "nearest_atoms": "3 As at 2.46–2.48 Å", "ang_off_its_site": 1.35, "host_atoms_that_moved_over_0.3_bonds": 0, "Lowdin_charge_e": 1.1, "moment_added_to_the_cell_muB": 5.0, "guest's_Hirshfeld_moment_muB": 4.47, "charge_correction_eV": 0.08, "atoms": ["Mn 0.00 0.00 0.00", "As -2.24 -1.03 -0.12", "As 1.93 -1.03 -1.16", "As -0.13 2.41 -0.53", "Al 3.06 -0.18 0.92", "As 1.74 -0.96 2.89", "Al -1.31 3.21 1.45", "Al 2.15 3.18 -0.74", "Al -3.48 -0.19 1.78", "Al -1.99 -3.45 0.14", "Al -3.37 -0.17 -2.14", "Al -0.22 0.08 4.09", "Al 1.67 -3.46 -1.43", "As 3.26 2.28 1.22", "As -0.18 2.43 3.44", "Al -1.29 3.17 -2.50", "Al 3.12 -0.15 -3.07"]}, "in_the_perfect_crystal": {"nearest_atoms": "4 As at 2.51 Å", "ang_off_its_site": 0.0, "host_atoms_that_moved_over_0.3_bonds": 0, "Lowdin_charge_e": 1.09, "moment_added_to_the_cell_muB": 5.0, "guest's_Hirshfeld_moment_muB": 4.4, "charge_correction_eV": 0.07, "atoms": ["Mn 0.00 0.00 0.00", "As 1.19 -0.84 2.05", "As 1.19 -0.84 -2.04", "As 0.00 2.51 0.00", "As -2.37 -0.84 0.00", "Al 0.03 -0.02 -4.00", "Al 0.03 -0.02 4.01", "Al -1.14 3.29 -1.99", "Al -3.48 -0.02 -1.99", "Al -3.48 -0.02 1.99", "Al -1.14 3.29 1.99", "Al 2.30 3.29 0.00", "Al 3.47 -0.02 2.02", "Al -2.33 -3.27 0.00", "Al 1.17 -3.26 2.02", "Al 3.47 -0.02 -2.02", "Al 1.17 -3.27 -2.02"]}}, "run_times": ["r²SCAN relaxation of the host alone in the dipole's cell, with a search for lower electronic states, in our DFT code (576 atoms): 28 s on one H100.", "a search of a defect's sites and shapes, with the learned potential PET-OMat, 2 runs (576 atoms): 200 to 273 s each on 16 vCPUs (AMD EPYC).", "r²SCAN relaxation of the defect in the dipole's cell, with a search for lower electronic states, in our DFT code, 28 runs (576 atoms): 47 to 197 s each on one H100.", "relaxations with a learned potential, and not DFT, 11 runs (576 atoms): 4 to 9 s each on one shared H100.", "r²SCAN relaxation of the host after the guest has left, in the dipole's cell, with a search for lower electronic states, in our DFT code, 4 runs (576 atoms): 35 to 142 s each on one H100.", "HSE06 single point of the defect in the dipole's cell, with a search for lower electronic states, in our DFT code, 5 runs (576 atoms): 90 to 133 s each on one H100.", "HSE06 single point of the host alone in the dipole's cell, with a search for lower electronic states, in our DFT code (576 atoms): 48 s on one H100.", "r²SCAN relaxation of carriers that the clean core traps, in the dipole's cell, with a search for lower electronic states, in our DFT code, 2 runs (576 atoms): 27 to 141 s each on one H100.", "HSE06 single point of carriers that the clean core traps, in the dipole's cell, with a search for lower electronic states, in our DFT code (576 atoms): 49 s on one H100.", "dielectric-dependent r²SCAN hybrid single point of the defect in the dipole's cell, with a search for lower electronic states, in our DFT code (576 atoms): 110 s on one H100.", "dielectric-dependent r²SCAN hybrid single point of the host alone in the dipole's cell, with a search for lower electronic states, in our DFT code (576 atoms): 67 s on one H100.", "r²SCAN relaxation of the host alone in the perfect supercell, with a search for lower electronic states, in our DFT code (576 atoms): 24 s on one H100.", "r²SCAN relaxation of the defect in the perfect supercell, with a search for lower electronic states, in our DFT code, 5 runs (576 atoms): 51 to 74 s each on one H100.", "HSE06 single point of the defect in the perfect supercell, with a search for lower electronic states, in our DFT code, 4 runs (576 atoms): 94 to 199 s each on one H100.", "HSE06 single point of the host alone in the perfect supercell, with a search for lower electronic states, in our DFT code (576 atoms): 50 s on one H100.", "dielectric-dependent r²SCAN hybrid single point of the defect in the perfect supercell, with a search for lower electronic states, in our DFT code (576 atoms): 115 s on one H100.", "dielectric-dependent r²SCAN hybrid single point of the host alone in the perfect supercell, with a search for lower electronic states, in our DFT code (576 atoms): 72 s on one H100."]}